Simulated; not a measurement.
{"formula": "Na2TlAlO4", "space_group": "I-4", "property": "spin–orbit splittings at the band edges", "method": {"name": "r²SCAN with spin–orbit coupling", "program": "dft", "known_error": "In our tests on 11 semiconductors with no atom heavier than tellurium, r²SCAN's split-off energies were typically 5% under the measured ones (in Carrier and Wei, arXiv:cond-mat/0403409), while its gaps are usually too narrow, and its spin splittings have had only one test against measurement (Sakano et al., arXiv:1205.3005)."}, "notes": ["The bands, and so the gap, were made self-consistent with spin–orbit coupling, with no atom moved.", "Coordinates of k are in the reciprocal axes of the conventional cell.", "The remaining notes are on the crystal's structure and ground state.", "The gap in r²SCAN is typically 20 to 30% too narrow, by our tests."], "structure": {"cell": {"a": 5.2, "c": 8.458}, "sites": [["Na", "2a", 0, 0, 0], ["Na", "2c", 0, 0.5, 0.25], ["Tl", "2b", 0, 0, 0.5], ["Al", "2d", 0, 0.5, 0.75], ["O", "8g", 0.1949, 0.285, 0.6397]], "relaxed_in": "r²SCAN", "starting_structure": "a calculated one from the Alexandria database"}, "values": {"r²SCAN_gap_without_the_coupling_eV": 2.01, "r²SCAN_gap_with_the_coupling_eV": 2.01, "valence_top_at": "near k = (0.42, 0.52, 0)", "conduction_bottom_at": "Γ", "valence_spin_splitting_meV": 18, "valence_spin_splitting_coefficient_α_eV_Å": 0.09, "conduction_spin_splitting_meV": 0, "conduction_spin_splitting_coefficient_α_eV_Å": "under 0.05"}, "ground_state": {"method": "r²SCAN", "program": "dft", "energy_above_hull_meV_per_atom": 89, "magnetic_order": "none"}, "notes_on_the_results": {"notes": ["Without the coupling, neither edge is a threefold level that lies clear of the other bands, so no split-off energy is given.", "Spins at the valence edge: the band's two branches lie 18 meV apart. The edge lies 0.105 Å⁻¹ from the zone-boundary point k = (0.5, 0.5, 0), where time reversal makes them meet, and 3.5 meV higher than the band there. Near that point they part by 2αk, with a linear coefficient α of 0.09 eV Å along [3 −2 0], under 0.05 along [2 3 0], and next to nothing at right angles to both. The spins mix Rashba's pattern with Dresselhaus's. Their component along any one axis makes up at most 86% of their squared length, with each direction of k weighted by its splitting squared. The points that are equivalent to it, or nearly, have other axes, and over them all the share is 50%. Rashba's pattern makes up 16% of the spins' squared length, with the same weights.", "Spins at the conduction edge: the band's two branches lie within 1 meV of each other. Near Γ they have no splitting that is linear in k, or one with a coefficient under 0.05 eV Å."]}, "run_times": {"this_property": ["r²SCAN+SOC single point with band energies (8 atoms, 75 k-points, with a search for the band edges over many further k-points): 12 s on 16 vCPUs (Intel Xeon)."]}}